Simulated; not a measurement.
{"formula": "Ni4FeS4", "space_group": "I-42m", "property": "Bader charges", "method": {"name": "r²SCAN, with Bader's analysis of the density", "program": "our DFT code", "known_error": "In our tests on over 100 crystals, our DFT code's and VASP's mean charges of an element differed by 0.01 e in the median, and by about 0.3 e at most, in perchlorates, where our DFT code's match a calculation with all the electrons."}, "notes": ["A Bader charge is not an oxidation state: in a salt it's usually smaller, and in an alloy it also counts how the atoms share the space.", "Our own script averages the atoms' charges, and gives any maximum of the density on a bond between two like atoms of a non-metal or metalloid to those atoms.", "Electrons between the atoms, as in an electride, count as an atom's unless the density has a maximum there.", "The remaining notes are on the crystal's structure and ground state.", "r²SCAN can give a metal moments that are too large, or that the real one lacks, and can choose the wrong order."], "values": {"mean_charges_e": {"Ni": 0.52, "Fe": 0.84, "S": -0.73}, "mean_basin_volumes_Å3": {"Ni": 11.9, "Fe": 9.8, "S": 19.2}}, "structure": {"cell": {"a": 5.131, "c": 10.215}, "sites": [["Ni", "4c", 0, 0.5, 0], ["Ni", "4e", 0, 0, 0.2513], ["Fe", "2a", 0, 0, 0], ["S", "8i", 0.2495, 0.2495, 0.3738]], "relaxed_in": "r²SCAN", "starting_structure": "a calculated one from the Open Quantum Materials Database"}, "ground_state": {"method": "r²SCAN", "program": "our DFT code", "energy_above_hull_meV_per_atom": 56, "magnetic_order": "ferrimagnetic"}, "run_times": {"this_property": ["Our DFT code, r²SCAN single point with Bader charges (9 atoms, 800 k-points, spin-polarised): 42 s on 16 vCPUs (AMD EPYC)."]}}